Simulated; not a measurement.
{"formula": "BaIn2O4", "space_group": "Pnma", "property": "Bader charges", "method": {"name": "r²SCAN, with Bader's analysis of the density", "program": "our DFT code", "known_error": "In our tests on over 100 crystals, our DFT code's and VASP's mean charges of an element differed by 0.01 e in the median, and by about 0.3 e at most, in perchlorates, where our DFT code's match a calculation with all the electrons."}, "notes": ["A Bader charge is not an oxidation state: in a salt it's usually smaller, and in an alloy it also counts how the atoms share the space.", "Our own script averages the atoms' charges, and gives any maximum of the density on a bond between two like atoms of a non-metal or metalloid to those atoms.", "The remaining notes are on the crystal's structure and ground state.", "The gap in r²SCAN is typically 20 to 30% too narrow, by our tests."], "values": {"mean_charges_e": {"Ba": 1.54, "In": 1.9, "O": -1.33}, "mean_basin_volumes_Å3": {"Ba": 21.0, "In": 12.1, "O": 13.5}}, "structure": {"cell": {"a": 10.158, "b": 3.328, "c": 11.761}, "sites": [["Ba", "4c", 0.2451, 0.25, 0.1514], ["In", "4c", 0.0701, 0.25, 0.3906], ["In", "4c", 0.0793, 0.25, 0.8937], ["O", "4c", 0.0716, 0.25, 0.5744], ["O", "4c", 0.2934, 0.25, 0.8471], ["O", "4c", 0.3857, 0.25, 0.5153], ["O", "4c", 0.4786, 0.25, 0.2825]], "relaxed_in": "r²SCAN", "starting_structure": "a calculated one from the Alexandria database"}, "ground_state": {"method": "r²SCAN", "program": "our DFT code", "energy_above_hull_meV_per_atom": 0, "magnetic_order": "none"}, "run_times": {"this_property": ["Our DFT code, r²SCAN single point with Bader charges (28 atoms, 108 k-points): 15 s on 16 vCPUs (AMD EPYC)."]}}